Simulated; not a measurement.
{"property": "core-level binding energies and their shifts (XPS)", "surface": "bare β-Si₃N₄(0001)", "species": "Hhfac (hexafluoroacetylacetone (enol)), adsorbed whole. 2 of its O are each bonded to 1 Si of the surface; 2 of its C are each bonded to 1 N of the surface; 1 of its C is bonded to 1 Si of the surface. Within the adsorbate 1 O–H bond opened and 1 O–H bond formed.", "structure_from": "r²SCAN+rVV10 in our DFT code relaxed it, after a search with a learned potential. It's the lowest structure found in which the adsorbate stays whole, but the search also met a lower product of a reaction. In that functional it lies at -5.95 eV from the clean slab and the free adsorbate.", "series": ["Core levels after adsorption of Hhfac on β-Si₃N₄(0001), changing how the surface is ended"], "slab": "The slab was cut from the bulk crystal, with five atomic planes. Its lowest layers are held at the bulk's places, and their cut bonds are capped with H. Its top was annealed with the learned potential PET-MAD-S 1.6, and r²SCAN+rVV10 then chose among several forms. Here its cell has 45 Si, 60 N, 20 H, 2 O, 5 C and 6 F in all, on 1.50 nm², which makes 0.67 of the added species per nm². This is the cleaved face, whose threefold Si and twofold N atoms have states in the gap. The crystal's own narrow channels run straight through the slab, to its held back. The clean face is metastable, as a rearranged form of a slab of 123 atoms lies about 1.5 eV lower in r²SCAN+rVV10.", "definition": "A binding energy is the energy that takes one electron out of that atom's core shell, with the other electrons relaxed and the nuclei held, as in the main line of an X-ray photoelectron spectrum (XPS). It counts from the clean face's vacuum level, with the substrate's own lines held where they are on the clean face, as spectra are aligned in practice. A measured spectrum counts from the sample's Fermi level, and so lies several eV lower, so it's the distances between the lines here, the substrate's included, that compare with one. A shift is this line less the other, so that a positive one is a higher binding energy. Its initial-state part is the change in the depth of the shell's Kohn–Sham level without a hole, and its final-state part is the rest, which is negative where the hole is better screened. Satellites, multiplets and vibrations are left out.", "method": "Plane-wave PAW DFT in VASP 6.6.1, in r²SCAN, HSE06 and PBEsol, all on that one structure, with a cutoff of 450 eV, real-space projectors, Gaussian smearing of 0.05 eV, the Γ point, and the Coulomb kernel cut off across the vacuum. The PAW files are Si_GW, N_GW, H, O, C and F. Each energy is the difference of two self-consistent total energies, with and without the hole (ΔSCF). The hole is spherical and has no spin, and the rest of the core is frozen. The runs have no spin. The electron leaves the slab. Our own classical correction turns the thin slab, with a hole in every cell, into a thick solid with one hole. It treats the hole as a charge in a layered dielectric (after Komsa and Pasquarello, Phys. Rev. Lett. 110, 095505, 2013), whose permittivity is the slab's own answer to a field in r²SCAN. With a hole the bands' fillings are held, with few or no empty bands, so VASP's warnings of too few bands and of their order are expected. The energy is minimised until a step gains under 3 meV, or for at most 16 steps (twice, if those still gain over 30), in PBEsol from the ground state's orbitals, and then in each other functional from the last one's. That aims at the state which grows out of the ground state, though where the hole pulls an empty level down, electrons can drift into it. Charges are Bader's, from critic2, and count the hole's own. They're only a rough guide to a shift, since a hole makes its atom's basin swell, and the border between two atoms of one element moves easily. So a species' gain of Bader electrons overstates what the hole draws from the slab, most of all where its atom is bonded to the surface. A bond here is a distance within about 0.4 Å of the sum of two covalent radii.", "scale": "The calculation gives only differences, so each functional is made to match one measured line of each element, which no shift depends on: O 1s at 539.9 eV in H2O gas (as given by Ozaki et al., 2016); C 1s at 290.84 eV in CH4 gas (as given by Wang and Chong, 2025); F 1s at 694.31 eV in HF gas (as given by Beach, 1985); Si 2p3/2 at 107.1 eV in SiH4 gas (our estimate from the 107.3 eV that Ozaki et al., 2016 give for Si 2p, which we take for the doublet's centre); N 1s at 405.52 eV in NH3 gas (as given by Jana and Herbert, 2023).", "known_errors": "Our lab check was on OH, water and small molecules on oxides, half of them on TiO₂. r²SCAN missed 14 measured shifts between two lines of one element in one sample by 0.30 eV on average, or 11% of their mean size (HSE06 by 0.31 eV and PBEsol by 0.29 eV), and by 1.1 at most, and had the right sign in 14 of the 14 of 0.2 eV or more. It missed 4 distances between lines of unlike elements by 0.34 eV on average, or 0.16% (HSE06 by 0.26 eV and PBEsol by 0.53 eV), and by 0.5 at most. That met our own marks. It had no case like this one, with such a species on this sort of substrate, so these values' errors may be larger. On the molecules by which we chose the PAW files, r²SCAN's shifts differed on average from those of all-electron PySCF, whose whole core relaxes, by 0.03 eV for O (2%; 8 molecules; 0.05 eV in the final-state part alone), 0.05 eV for C (1%; 10 molecules; 0.03 eV in the final-state part alone), 0.03 eV for F (3%; 8 molecules; 0.01 eV in the final-state part alone), 0.18 eV for Si (7%; 6 molecules; 0.11 eV in the final-state part alone) and 0.04 eV for N (1%; 8 molecules; 0.02 eV in the final-state part alone). In tests on a few insulators and semiconductors, a line moved by 0.03 eV on average and 0.16 at most with the holes twice as far apart, at the same coverage (21 holes, in PBEsol); by 0.03 eV on average and 0.10 at most with a thicker slab (9 holes, in PBEsol); by 0.01 eV on average and 0.08 at most with a finer k-mesh (15 holes, in PBEsol); by 0.03 eV on average and 0.13 at most with a cutoff of 600 eV and exact projectors (9 holes, in r²SCAN). Between our thin slabs of one compound, the distance of the substrate's own lines from each other varies by up to about 0.4 eV (0.7 in SrTiO₃). No shift of a surface species from a free molecule was checked against measurements, and such a one also has the error of the face's vacuum level. The lines are for this coverage, and include the field of the species in the other cells. In three PBEsol tests outside metals, a quarter of the coverage moved a line by 0.14 to 0.37 eV, or 14 to 27% of the species' change to the vacuum level. A line also depends on its structure: bonds 0.02 Å shorter moved one molecule's Hf 4f by 0.22 eV.", "substrate": {"about": "Its own lines are of a hole on one atom near the clean slab's middle, which is only 3 Å under its outermost atoms, moved by their initial-state shifts to the mean of that element's atoms there.", "binding_energy_eV": {"Si 2p3/2": {"r²SCAN": 106.81, "HSE06": 106.81, "PBEsol": 106.73}, "N 1s": {"r²SCAN": 402.64, "HSE06": 402.66, "PBEsol": 402.81}}, "standard_deviation_of_those_atoms'_levels_in_r²SCAN_eV": {"Si": 0.15, "N": 0.25}, "electronic_permittivity_in_the_slab's_middle_in_r²SCAN": 4.2, "change_of_the_vacuum_level_from_the_clean_face's_in_r²SCAN_eV": -0.01}, "lines": [{"line": "O 1s", "atom": "O1", "which_is": "O in Hhfac, bonded to H and C, and to Si of the surface", "atoms_like_it_with_itself": 1, "bond_lengths_ang": {"H": [1.01], "C": [1.48], "surface Si": [1.83]}, "hydrogen_bonds": ["donated to O, 1.76 Å from the H"], "height_over_the_clean_face's_outermost_heavy_atom_ang": 0.9, "binding_energy_eV": {"r²SCAN": 540.05, "HSE06": 540.07, "PBEsol": 540.0}, "shifts": [{"from": "free Hhfac's O bonded to H and C", "eV": {"r²SCAN": -0.39, "HSE06": -0.35, "PBEsol": -0.4}, "initial-state_part_in_r²SCAN_eV": 1.19, "final-state_part_in_r²SCAN_eV": -1.58}], "in_r²SCAN": {"bader_charge_without_and_with_the_hole_e": [-1.33, -0.84], "species'_gain_of_bader_electrons_with_the_hole": 0.38, "correction_for_the_hole's_images_already_included_eV": 1.99}}, {"line": "C 1s", "atom": "C2", "which_is": "C in Hhfac, bonded to O and 2 C, and to N of the surface", "atoms_like_it_with_itself": 2, "bond_lengths_ang": {"O": [1.47], "C": [1.55, 1.56], "surface N": [1.45]}, "height_over_the_clean_face's_outermost_heavy_atom_ang": 1.0, "binding_energy_eV": {"r²SCAN": 294.04, "HSE06": 294.2, "PBEsol": 294.02}, "shifts": [{"from": "free Hhfac's C bonded to O and 2 C (the one at 294.47 eV in r²SCAN, 1.23, 1.43 and 1.54 Å from its heavy neighbours)", "eV": {"HSE06": -0.53, "PBEsol": -0.34}, "initial-state_part_in_r²SCAN_eV": 1.08, "final-state_part_in_r²SCAN_eV": -1.5}], "in_r²SCAN": {"bader_charge_without_and_with_the_hole_e": [0.89, -0.16], "species'_gain_of_bader_electrons_with_the_hole": 0.76, "range_of_the_like_atoms'_initial-state_shifts_from_this_one_eV": [0.0, 0.34], "correction_for_the_hole's_images_already_included_eV": 2.04}}, {"line": "F 1s", "atom": "F3", "which_is": "F in Hhfac, bonded to C", "atoms_like_it_with_itself": 6, "bond_lengths_ang": {"C": [1.34]}, "height_over_the_clean_face's_outermost_heavy_atom_ang": 2.0, "binding_energy_eV": {"r²SCAN": 693.51, "HSE06": 693.51, "PBEsol": 693.47}, "shifts": [{"from": "free Hhfac's F bonded to C (the mean of 6 such atoms, at 694.49 eV in r²SCAN, which lie from 694.41 to 694.63)", "eV": {"r²SCAN": -0.98, "HSE06": -1.03, "PBEsol": -0.98}, "initial-state_part_in_r²SCAN_eV": 0.15, "final-state_part_in_r²SCAN_eV": -1.13}], "in_r²SCAN": {"bader_charge_without_and_with_the_hole_e": [-0.67, 0.06], "species'_gain_of_bader_electrons_with_the_hole": 0.18, "range_of_the_like_atoms'_initial-state_shifts_from_this_one_eV": [-0.16, 0.15], "correction_for_the_hole's_images_already_included_eV": 2.2}}, {"line": "O 1s", "atom": "O4", "which_is": "O in Hhfac, bonded to C, and to Si of the surface", "atoms_like_it_with_itself": 1, "bond_lengths_ang": {"C": [1.47], "surface Si": [1.71]}, "hydrogen_bonds": ["accepted from O, 1.76 Å from the H"], "height_over_the_clean_face's_outermost_heavy_atom_ang": 1.1, "binding_energy_eV": {"r²SCAN": 538.14, "HSE06": 538.16, "PBEsol": 538.22}, "shifts": [{"from": "free Hhfac's O bonded to C", "eV": {"HSE06": -0.75, "PBEsol": -0.72}, "initial-state_part_in_r²SCAN_eV": 0.43, "final-state_part_in_r²SCAN_eV": -1.2}], "in_r²SCAN": {"bader_charge_without_and_with_the_hole_e": [-1.28, -0.76], "species'_gain_of_bader_electrons_with_the_hole": 0.36, "correction_for_the_hole's_images_already_included_eV": 2.01}}, {"line": "C 1s", "atom": "C5", "which_is": "C in Hhfac, bonded to H and 2 C, and to Si of the surface", "atoms_like_it_with_itself": 1, "bond_lengths_ang": {"H": [1.09], "C": [1.56, 1.57], "surface Si": [1.89]}, "height_over_the_clean_face's_outermost_heavy_atom_ang": 1.1, "binding_energy_eV": {"r²SCAN": 290.78, "HSE06": 290.9, "PBEsol": 290.88}, "shifts": [{"from": "free Hhfac's C bonded to H and 2 C", "eV": {"r²SCAN": -1.01, "HSE06": -0.94, "PBEsol": -0.93}, "initial-state_part_in_r²SCAN_eV": 0.54, "final-state_part_in_r²SCAN_eV": -1.55}], "in_r²SCAN": {"bader_charge_without_and_with_the_hole_e": [-0.66, -1.25], "species'_gain_of_bader_electrons_with_the_hole": 0.45, "correction_for_the_hole's_images_already_included_eV": 2.03}}, {"line": "C 1s", "atom": "C6", "which_is": "C in Hhfac, bonded to 3 F and C", "atoms_like_it_with_itself": 2, "bond_lengths_ang": {"F": [1.34, 1.34, 1.34], "C": [1.55]}, "height_over_the_clean_face's_outermost_heavy_atom_ang": 2.1, "binding_energy_eV": {"r²SCAN": 297.6, "HSE06": 297.83, "PBEsol": 297.43}, "shifts": [{"from": "free Hhfac's C bonded to 3 F and C (the one at 298.76 eV in r²SCAN, 1.32, 1.34, 1.35 and 1.54 Å from its heavy neighbours)", "eV": {"r²SCAN": -1.15, "HSE06": -1.22, "PBEsol": -1.12}, "initial-state_part_in_r²SCAN_eV": 0.05, "final-state_part_in_r²SCAN_eV": -1.2}], "in_r²SCAN": {"bader_charge_without_and_with_the_hole_e": [1.86, 0.92], "species'_gain_of_bader_electrons_with_the_hole": 0.29, "range_of_the_like_atoms'_initial-state_shifts_from_this_one_eV": [0.0, 0.2], "correction_for_the_hole's_images_already_included_eV": 2.19}}, {"line": "Si 2p3/2", "atom": "Si7", "which_is": "surface Si bonded to 3 N, and to C of the species", "atoms_like_it_with_itself": 1, "bond_lengths_ang": {"N": [1.7, 1.74, 1.76], "species C": [1.89]}, "height_over_the_clean_face's_outermost_heavy_atom_ang": -0.3, "binding_energy_eV": {"r²SCAN": 107.44, "HSE06": 107.49, "PBEsol": 107.33}, "shifts": [{"from": "the substrate's own line", "eV": {"r²SCAN": 0.63, "HSE06": 0.67, "PBEsol": 0.61}, "initial-state_part_in_r²SCAN_eV": 0.66, "final-state_part_in_r²SCAN_eV": -0.03}], "in_r²SCAN": {"bader_charge_without_and_with_the_hole_e": [2.98, 2.67], "correction_for_the_hole's_images_already_included_eV": 1.9}}, {"line": "N 1s", "atom": "N8", "which_is": "surface N bonded to 2 Si, and to C of the species", "atoms_like_it_with_itself": 2, "bond_lengths_ang": {"Si": [1.71, 1.72], "species C": [1.45]}, "height_over_the_clean_face's_outermost_heavy_atom_ang": -0.3, "binding_energy_eV": {"r²SCAN": 403.58, "HSE06": 403.63, "PBEsol": 403.72}, "shifts": [{"from": "the substrate's own line", "eV": {"r²SCAN": 0.94, "HSE06": 0.97, "PBEsol": 0.91}, "initial-state_part_in_r²SCAN_eV": 0.58, "final-state_part_in_r²SCAN_eV": 0.36}], "in_r²SCAN": {"bader_charge_without_and_with_the_hole_e": [-1.88, -1.51], "range_of_the_like_atoms'_initial-state_shifts_from_this_one_eV": [0.0, 0.29], "correction_for_the_hole's_images_already_included_eV": 1.92}}, {"line": "Si 2p3/2", "atom": "Si9", "which_is": "surface Si bonded to 3 N, and to O of the species", "atoms_like_it_with_itself": 1, "bond_lengths_ang": {"N": [1.61, 1.72, 1.78], "species O": [1.83]}, "height_over_the_clean_face's_outermost_heavy_atom_ang": -0.3, "binding_energy_eV": {"r²SCAN": 107.36, "HSE06": 107.42, "PBEsol": 107.26}, "shifts": [{"from": "the substrate's own line", "eV": {"r²SCAN": 0.55, "HSE06": 0.61, "PBEsol": 0.53}, "initial-state_part_in_r²SCAN_eV": 0.46, "final-state_part_in_r²SCAN_eV": 0.09}], "in_r²SCAN": {"bader_charge_without_and_with_the_hole_e": [3.06, 2.98], "correction_for_the_hole's_images_already_included_eV": 1.86}}, {"line": "Si 2p3/2", "atom": "Si10", "which_is": "surface Si bonded to 3 N, and to O of the species", "atoms_like_it_with_itself": 1, "bond_lengths_ang": {"N": [1.7, 1.72, 1.78], "species O": [1.71]}, "height_over_the_clean_face's_outermost_heavy_atom_ang": -0.3, "binding_energy_eV": {"r²SCAN": 107.97, "HSE06": 108.02, "PBEsol": 107.82}, "shifts": [{"from": "the substrate's own line", "eV": {"r²SCAN": 1.16, "HSE06": 1.21, "PBEsol": 1.09}, "initial-state_part_in_r²SCAN_eV": 1.05, "final-state_part_in_r²SCAN_eV": 0.11}], "in_r²SCAN": {"bader_charge_without_and_with_the_hole_e": [3.08, 3.02], "correction_for_the_hole's_images_already_included_eV": 1.88}}], "agreement_of_the_functionals": {"shifts_whose_sign_they_agree_on": 10, "shifts_whose_sign_they_disagree_on": 0, "their_mean_span": "0.08 eV, or 10% of the shifts' mean size"}, "clean_face's_top_atoms'_binding_energies_in_r²SCAN_eV": ["N bonded to 3 Si, 0.0 Å deep: 404.16", "Si bonded to 3 N, 0.5 Å deep: 107.24", "N bonded to 2 Si, 0.2 Å deep: 401.74", "Si bonded to 4 N, 1.6 Å deep: 106.64", "N bonded to 3 Si, 1.7 Å deep: 402.12", "N bonded to 3 Si, 1.7 Å deep: 402.98"], "structure": {"about": "In Å, with z along the outward normal. The atoms with lines are numbered, and the rest of the species and the slab's nearest atoms follow.", "cell_ang": [[13.158, 0.0, 0.0], [-6.579, 11.395, 0.0], [0.0, 0.0, 21.0]], "atoms": ["O1 0.00 0.00 0.00", "C2 2.93 -0.94 0.05", "F3 4.45 -2.45 1.12", "O4 1.87 -1.94 0.19", "C5 2.50 0.55 0.23", "C6 3.96 -1.21 1.18", "Si7 2.88 1.71 -1.21", "N8 3.49 -1.40 -1.22", "Si9 -1.25 -0.48 -1.25", "Si10 2.46 -2.78 -1.18", "C 1.03 1.06 0.00", "F 4.99 -0.36 1.08", "F 3.40 -1.06 2.39", "C 0.56 1.96 1.16", "F -0.66 2.43 0.92", "F 0.55 1.29 2.32", "F 1.39 3.01 1.30", "H 2.84 0.88 1.21", "H 0.45 -0.90 0.10", "N 1.14 1.80 -1.22", "N -0.81 -2.02 -1.22", "N 1.52 -2.89 -2.60", "N 3.38 0.95 -2.66", "Si 4.08 -0.63 -2.63", "N -0.87 0.52 -2.60", "N 3.54 3.31 -0.93", "N -2.99 -0.44 -0.89", "N 3.47 -4.22 -0.94", "Si -0.24 -2.75 -2.58", "N 5.77 -0.47 -2.59", "Si 5.21 3.30 -1.37", "Si -1.32 -0.30 -4.08", "N 3.50 -1.47 -4.05", "Si 2.83 1.74 -4.09", "Si 2.48 -2.87 -4.06", "Si 0.11 1.95 -2.60", "Si 2.65 -5.68 -1.38", "Si -3.83 -1.89 -1.38", "Si -3.82 0.99 -1.36", "Si 2.73 4.76 -1.40", "N 5.93 1.89 -1.13", "Si 5.14 -4.27 -1.39", "N 5.63 -3.21 -2.62"]}, "run_times": ["the ground state of a slab in VASP, in PBEsol and then r²SCAN and then HSE06, with its answer to a field (138 atoms): 1,392 s on 16 vCPUs (AMD EPYC).", "a core hole of a slab in VASP, in PBEsol and then r²SCAN and then HSE06, 10 runs (138 atoms): 741 to 1,102 s each on 16 vCPUs (AMD EPYC, Intel Xeon)."]}